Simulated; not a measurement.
{"formula": "Sr3Cu2Zn2Sb4", "space_group": "P-3m1", "property": "band gap", "method": {"name": "HSE06, without phonons or spin–orbit coupling, but for the values that name the coupling", "program": "our DFT code", "known_error": "In our tests HSE06 closed several narrow gaps, of up to 0.3 eV, and an optical one of 0.75 eV. A zero can also be false where the real crystal has a lower symmetry."}, "caution": "The crystal's structure or ground state is in some doubt; see the notes after the results.", "values": {"band_gap_eV": 0.0, "band_gap_with_spin_orbit_eV": 0.0}, "structure": {"cell": {"a": 4.495, "c": 16.445}, "sites": [["Sr", "1a", 0, 0, 0], ["Sr", "2c", 0, 0, 0.2679], ["Cu", "2d", "1/3", "2/3", 0.1354], ["Zn", "2d", "1/3", "2/3", 0.5627], ["Sb", "2d", "1/3", "2/3", 0.3935], ["Sb", "2d", "1/3", "2/3", 0.8664]], "relaxed_in": "r²SCAN+rVV10", "starting_structure": "a calculated one from the Open Quantum Materials Database"}, "ground_state": {"method": "r²SCAN+rVV10", "program": "our DFT code", "energy_above_hull_meV_per_atom": 0, "band_gap_eV": 0.0, "band_gap_with_spin_orbit_eV": 0.0, "magnetic_order": "none"}, "repeats": [{"of": "relaxation and ground state", "report": ["VASP relaxed Sr₃Cu₂Zn₂Sb₄ again in r²SCAN+rVV10, from our DFT code's structure but with its own starting spins, with VASP's own PAW files and energies of the elements. Our DFT code's values are in brackets.", "It has space group P-3m1, with a = 4.498 Å (4.495 Å), c = 16.447 Å (16.445 Å), and no atom shifted by more than 0.003 Å within the cell.", "Formation energy: −0.723 eV per atom (−0.725).", "Volume: 26.20 Å³ per atom (26.16).", "Gap in HSE06: 0.00 eV (0.00).", "Gap in r²SCAN+rVV10: 0.00 eV (0.00).", "For the gap, VASP ran HSE06 on a coarse k-mesh. Its gap is corrected by the change in our DFT code's from that mesh to the ground state's, which is −0.11 eV."], "run_times": {"this_calculation": ["The learned potential PET-OMat, finite-difference Hessian to precondition DFT's relaxation (11 atoms): 11 s on 4 vCPUs (AMD EPYC).", "Our DFT code, HSE06 single point with band energies (11 atoms, 9 k-points, bands at 2 k-points): 14 s on 16 vCPUs (AMD EPYC)."]}}], "notes_on_the_results": {"notes": ["The bands touch, cross or nearly do, so any gap is under 0.05 eV.", "The band edges aren't followed once the gap has closed, so how far the bands overlap or have crossed is unknown.", "When HSE06 is made self-consistent with spin–orbit coupling, any gap is still under 0.05 eV.", "The remaining notes are on the crystal's structure and ground state.", "The ground state's bands, in r²SCAN+rVV10, touch or overlap only slightly, and that functional can close a real gap."]}, "run_times": {"this_property": ["Our DFT code, HSE06 single point with band energies (11 atoms, 72 k-points, bands at 3 k-points): 61 s on 16 vCPUs (AMD EPYC).", "Our DFT code, HSE06+SOC single point with band energies (11 atoms, 72 k-points, bands at 1 k-point): 2.8 min on 32 vCPUs (AMD EPYC).", "Together these used 1.7 vCPU-hours."]}}